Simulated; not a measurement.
{"formula": "Cs2PbF6", "space_group": "P-3m1", "property": "spin–orbit splittings at the band edges", "method": {"name": "r²SCAN with spin–orbit coupling", "program": "dft", "known_error": "In our tests on 11 semiconductors with no atom heavier than tellurium, r²SCAN's split-off energies were typically 5% under the measured ones (in Carrier and Wei, arXiv:cond-mat/0403409), while its gaps are usually too narrow, and its spin splittings have had only one test against measurement (Sakano et al., arXiv:1205.3005)."}, "notes": ["The bands, and so the gap, were made self-consistent with spin–orbit coupling, with no atom moved.", "The crystal has an inversion, which with time reversal keeps every level twofold, so no band's spins are split.", "The remaining notes are on the crystal's structure and ground state.", "The gap of a halide in r²SCAN is typically 25 to 35% too narrow, by our tests."], "caution": "The crystal's structure or ground state is in some doubt; see the notes after the results.", "structure": {"cell": {"a": 6.429, "c": 5}, "sites": [["Cs", "2d", "1/3", "2/3", 0.2964], ["Pb", "1a", 0, 0, 0], ["F", "6i", 0.1569, 0.8431, 0.7743]], "relaxed_in": "r²SCAN", "starting_structure": "a calculated one, made by putting other elements into a structure from the Materials Project or the Crystallography Open Database and relaxing it with the learned potential PET-OMat"}, "values": {"r²SCAN_gap_without_the_coupling_eV": 4.52, "r²SCAN_gap_with_the_coupling_eV": 4.51, "valence_top_at": "M", "conduction_bottom_at": "Γ", "valence_spin_splitting_meV": 0, "valence_spin_splitting_coefficient_α_eV_Å": 0, "conduction_spin_splitting_meV": 0, "conduction_spin_splitting_coefficient_α_eV_Å": 0}, "ground_state": {"method": "r²SCAN", "program": "dft", "energy_above_hull_meV_per_atom": 0, "magnetic_order": "none"}, "notes_on_the_results": {"notes": ["Without the coupling, neither edge is a threefold level that lies clear of the other bands, so no split-off energy is given.", "The remaining notes are on the crystal's structure and ground state.", "Learned potentials relaxed some other structures of this formula and put them higher, and DFT didn't calculate them, so one may still be lower."]}, "run_times": {"this_property": ["r²SCAN+SOC single point with band energies (9 atoms, 60 k-points, with a search for the band edges over many further k-points): 4 s on 16 vCPUs (AMD EPYC)."]}}